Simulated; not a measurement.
{"formula": "PuPd5Al2", "space_group": "I4/mmm", "property": "altermagnetism and spin splitting", "method": {"name": "r²SCAN", "program": "dft", "known_error": "Its classing of a given order agreed with a second analysis for all 137 antiferromagnets in our tests, so it is as sure as the calculated order and structure."}, "notes": ["These values belong to the calculated collinear order, which may well not be the real one, and another order would have others.", "In the calculated order, spins are opposed in half of the Pu–Pu pairs at 4.14 Å and in all at 5.86 Å. The real crystal's pattern can be another.", "The values leave out spin–orbit coupling.", "The remaining notes are on the crystal's structure and ground state.", "A partly filled 5f shell has several states in r²SCAN, and a calculation can end in one that is up to 0.1 eV per atom above the lowest, with another gap and another ranking of the magnetic orders. In our tests, r²SCAN's volumes for metals with moments on plutonium ran from 6% too small to 10% too large.", "The moments on plutonium are the spins alone, without the orbital moment, which opposes the spin and is usually as large or larger. The real moments on plutonium, and their order, may be quite different, and in many such metals they vanish. With five 5f electrons plutonium's real moment is about 1 μB at most, and with six it is zero, so a larger spin here doesn't mean a larger real moment.", "DFT can miss strong correlation in the 5f bands of plutonium, so the real states at the Fermi level may be quite different.", "r²SCAN can give a metal moments that are too large, or that the real one lacks, and can choose the wrong order."], "caution": "The crystal's structure or ground state is in some doubt; see the notes after the results.", "values": {"is_altermagnet": false, "largest_spin_moment_within_a_sphere_μB": 4.73}, "structure": {"cell": {"a": 4.144, "c": 14.986}, "sites": [["Pu", "2a", 0, 0, 0], ["Pd", "2b", 0, 0, 0.5], ["Pd", "8g", 0, 0.5, 0.1466], ["Al", "4e", 0, 0, 0.2532]], "relaxed_in": "r²SCAN", "starting_structure": "a calculated one from the Materials Project"}, "ground_state": {"method": "r²SCAN", "program": "dft", "energy_above_hull_meV_per_atom": 0, "magnetic_order": "antiferromagnetic"}, "notes_on_the_results": {"notes": ["It isn't an altermagnet, since a translation takes one spin's atoms to the other's, which makes the two spins' bands the same at every k-point. None of the orders that were searched is one.", "The remaining notes are on the crystal's structure and ground state.", "In its magnetic order, a distortion strains the crystal by up to 0.3% and shifts atoms by up to 0.01 Å, which is averaged out in the structure that is given."]}}